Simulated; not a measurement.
{"formula": "Bi25GaO39", "space_group": "P1", "property": "orbital make-up of the electronic states", "method": {"name": "r²SCAN, with Löwdin's projections of the states", "program": "our DFT code", "known_error": "In our tests on 61 crystals, our DFT code and VASP agreed within 0.05 eV on a centre and 1 point on a share nine times in ten, but another choice of orbitals often changes a share by 10 to 60% of itself, and typically moves a centre by 0.1 eV, or by 0.3 for an early metal's d and 0.7 for a metal's p."}, "notes": ["Our DFT code projects the states on free atoms' orbitals, made orthogonal by Löwdin's method, and our own script averages over energy, so counts and shares are approximate.", "A shell's centre is the mean energy of the middle 80% of its filled states, over all its element's atoms, and its marks are the means around their 10% and 90% points. Its count includes its share of the bonds, so a formally empty shell has one too.", "What a shell has below the lowest energy that is counted, as in the 2s bands of N, O and F, is left out, so its count can be short.", "Energies are from the valence-band top, and states are counted down to −12 eV, or −17 for Bi 6s and Ga 4s. A shell may have gaps between its marks, so its centre is a mean and needn't be a level. Weight in a distant band can pull a mark far out, and the centre too.", "The shares of the highest filled and the lowest empty state are means over any states that are degenerate with them. Those within 0.3 eV can differ, since a flatter band nearby can outweigh that state.", "The rest of the states lies in shells that aren't named, such as most elements' outer s, or in no orbital, as between the atoms.", "These states are calculated without spin–orbit coupling, which would split Bi 6p.", "The remaining notes are on the crystal's structure and ground state.", "With spin–orbit coupling a gap in r²SCAN is usually too narrow, so it needn't be nearer the real one than the gap without."], "caution": "The crystal's structure or ground state is in some doubt; see the notes after the results.", "values": {"filled_shells": {"Bi 6s": {"electrons_per_atom": 1.7, "centre_eV": -8.2, "lower_mark_eV": -10.1, "upper_mark_eV": -1.0}, "Bi 6p": {"electrons_per_atom": 1.4, "centre_eV": -3.36, "lower_mark_eV": -5.1, "upper_mark_eV": -1.2}, "Ga 4s": {"electrons_per_atom": 0.5, "centre_eV": -5.11, "lower_mark_eV": -5.5, "upper_mark_eV": -4.1}, "Ga 4p": {"electrons_per_atom": 0.8, "centre_eV": -3.17, "lower_mark_eV": -6.0, "upper_mark_eV": -1.1}, "O 2p": {"electrons_per_atom": 5.0, "centre_eV": -2.36, "lower_mark_eV": -5.5, "upper_mark_eV": -0.6}}, "shares_within_0.3_eV_of_the_valence_band_top_percent": {"O 2p": 76, "Bi 6s": 15, "Bi 6p": 7, "the rest": 2}, "shares_within_0.3_eV_of_the_conduction_band_bottom_percent": {"Bi 6p": 65, "O 2p": 14, "Bi 6s": 5, "the rest": 16}, "shares_of_the_highest_filled_state_percent": {"O 2p": 77, "Bi 6s": 15, "Bi 6p": 6, "the rest": 2}, "shares_of_the_lowest_empty_state_percent": {"Bi 6p": 67, "O 2p": 10, "Bi 6s": 7, "the rest": 16}}, "structure": {"cell": {"a": 8.879, "b": 8.917, "c": 14.404, "alpha": 90.49, "beta": 90.35, "gamma": 109.78}, "sites": [["Bi", "1a", 0, 0, 0], ["Bi", "1a", -0.0093, 0.3274, 0.5182], ["Bi", "1a", 0.0312, 0.6745, 0.6737], ["Bi", "1a", 0.094, 0.6238, 0.9245], ["Bi", "1a", 0.1637, 0.8296, 0.1884], ["Bi", "1a", 0.2048, 0.1954, 0.3286], ["Bi", "1a", 0.2458, 0.0747, 0.5759], ["Bi", "1a", 0.2575, 0.734, 0.435], ["Bi", "1a", 0.2844, 0.4213, 0.7579], ["Bi", "1a", 0.3459, 0.0473, 0.8391], ["Bi", "1a", 0.3502, 0.3806, 0.0089], ["Bi", "1a", 0.4443, 0.594, 0.237], ["Bi", "1a", 0.4908, 0.8289, 0.6709], ["Bi", "1a", 0.4948, 0.4823, 0.5016], ["Bi", "1a", 0.5032, 0.8379, 0.0175], ["Bi", "1a", 0.5411, 0.1866, 0.167], ["Bi", "1a", 0.593, 0.1214, 0.4161], ["Bi", "1a", 0.6543, 0.3284, 0.6891], ["Bi", "1a", 0.7102, 0.6765, 0.8521], ["Bi", "1a", 0.7547, 0.257, 0.9379], ["Bi", "1a", 0.7982, 0.9295, 0.247], ["Bi", "1a", 0.8206, 0.867, 0.5095], ["Bi", "1a", 0.8438, 0.5477, 0.3373], ["Bi", "1a", 0.9154, 0.0828, 0.7451], ["Bi", "1a", 0.9961, 0.3606, 0.1574], ["Ga", "1a", 0.7668, 0.6047, 0.0902], ["O", "1a", 0.0086, 0.1058, 0.2107], ["O", "1a", 0.0166, 0.6088, 0.4567], ["O", "1a", 0.09, 0.3192, 0.0326], ["O", "1a", 0.1558, 1.0021, 0.7067], ["O", "1a", 0.1846, 0.6669, 0.7815], ["O", "1a", 0.1971, 0.1494, 0.9042], ["O", "1a", 0.211, 0.6635, 0.2725], ["O", "1a", 0.2583, 0.7239, 0.5929], ["O", "1a", 0.2652, 0.8326, 0.9738], ["O", "1a", 0.274, 0.3154, 0.5927], ["O", "1a", 0.2945, 0.357, 0.2209], ["O", "1a", 0.3094, 0.035, 0.2794], ["O", "1a", 0.3195, 0.5284, 0.4202], ["O", "1a", 0.3334, 0.5278, 0.9015], ["O", "1a", 0.3853, 0.6059, 0.0924], ["O", "1a", 0.4484, 0.2858, 0.4044], ["O", "1a", 0.4572, 0.2952, 0.7886], ["O", "1a", 0.4773, 0.9274, 0.148], ["O", "1a", 0.4813, 0.0995, 0.604], ["O", "1a", 0.4893, 0.5909, 0.7082], ["O", "1a", 0.52, 0.1123, 0.9623], ["O", "1a", 0.5749, 0.8025, 0.537], ["O", "1a", 0.652, 0.5077, 0.1947], ["O", "1a", 0.6656, 0.5053, 0.9823], ["O", "1a", 0.6897, 0.6434, 0.404], ["O", "1a", 0.688, 0.1842, 0.2799], ["O", "1a", 0.7022, 0.1613, 0.7723], ["O", "1a", 0.7578, 0.3299, 0.4711], ["O", "1a", 0.7689, 0.2241, 0.0926], ["O", "1a", 0.7829, 0.819, 0.0941], ["O", "1a", 0.7695, 0.8501, 0.7222], ["O", "1a", 0.8127, 0.5292, 0.7844], ["O", "1a", 0.8247, 0.0418, 0.919], ["O", "1a", 0.8202, 0.0214, 0.4028], ["O", "1a", 0.8837, 0.0989, 0.5922], ["O", "1a", 0.9582, 0.7959, 0.2854], ["O", "1a", 0.9575, 0.7942, 0.9038], ["O", "1a", 0.9662, 0.4203, 0.6475], ["O", "1a", 0.972, 0.5912, 0.0987]], "relaxed_in": "r²SCAN", "starting_structure": "a calculated one from the Materials Project"}, "ground_state": {"method": "r²SCAN", "program": "our DFT code", "energy_above_hull_meV_per_atom": 3, "magnetic_order": "none"}, "notes_on_the_results": {"notes": ["The remaining notes are on the crystal's structure and ground state.", "The ground state's band edges weren't searched for again with spin–orbit coupling, so its gap with that may be too wide.", "Without spin–orbit coupling, a wide gap in r²SCAN of an oxide of Bi is typically within about 10% of the measured edge of absorption."]}, "run_times": {"this_property": ["Our DFT code, r²SCAN single point with density of states (65 atoms, 3×3×3 k-mesh, 196-point k-mesh for the density of states): 21 min on 16 vCPUs (AMD EPYC)."]}}